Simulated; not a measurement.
{"formula": "CsPbBr3", "space_group": "Pnma", "property": "electronic permittivity and Born charges", "method": {"name": "HSE06 perturbation theory, with the ions held, on the structure from r²SCAN+rVV10", "program": "dft", "known_error": "In our tests of HSE06 on 19 crystals without moments, the electronic permittivity was typically 2% from the measured one, and at worst 35% too low."}, "notes": ["The indices and the reflectance, at normal incidence, hold well below the gap and above the vibrations, and the polarisability is by Clausius and Mossotti's relation. A single permittivity is a mean over directions, and the single index and the reflectance follow from the mean electronic permittivity. The principal indices are listed lowest first, and the birefringence is their spread.", "Tensors have x along a and y in the plane of a and b, and a Born tensor is that of the atom at its site's listed position, with a row for each direction of the field. An element's sites are numbered in the structure's order.", "The structure's stability wasn't tested in HSE06.", "The values leave out spin–orbit coupling.", "The remaining notes are on the crystal's structure and ground state.", "Without spin–orbit coupling, the gap in r²SCAN+rVV10 of a halide of Tl or Pb is typically about 10% too narrow.", "With spin–orbit coupling a gap in r²SCAN+rVV10 is usually too narrow, so it needn't be nearer the real one than the gap without."], "caution": "Some of these results are doubtful; see the notes after them.", "structure": {"cell": {"a": 9.678, "b": 4.562, "c": 16.691}, "sites": [["Cs", "4c", 0.088, 0.25, 0.171], ["Pb", "4c", 0.3379, 0.25, 0.9375], ["Br", "4c", 0.1969, 0.25, 0.7873], ["Br", "4c", 0.3373, 0.25, 0.5011], ["Br", "4c", 0.4684, 0.25, 0.1151]], "relaxed_in": "r²SCAN+rVV10", "starting_structure": "a calculated one from the Materials Project"}, "values": {"electronic_permittivity": 3.7, "refractive_index": 1.92, "principal_refractive_indices": [1.88, 1.895, 1.992], "birefringence": 0.112, "reflectance_below_the_gap": 0.1, "electronic_polarisability_Å3_per_formula_unit": 20.8, "electronic_permittivity_tensor": [[3.53, 0, 0], [0, 3.97, 0], [0, 0, 3.59]], "born_charges_e": [{"site": "Cs", "mean": 1.38, "tensor": [[1.47, 0, -0.08], [0, 1.17, 0], [0.11, 0, 1.49]]}, {"site": "Pb", "mean": 3.14, "tensor": [[2.59, 0, 0.43], [0, 4.04, 0], [0.42, 0, 2.79]]}, {"site": "Br1", "mean": -1.33, "tensor": [[-1.27, 0, -0.56], [0, -0.84, 0], [-0.52, 0, -1.88]]}, {"site": "Br2", "mean": -1.55, "tensor": [[-1.29, 0, -0.41], [0, -2.39, 0], [-0.36, 0, -0.98]]}, {"site": "Br3", "mean": -1.63, "tensor": [[-1.5, 0, -0.11], [0, -1.98, 0], [-0.1, 0, -1.42]]}]}, "ground_state": {"method": "r²SCAN+rVV10", "program": "dft", "energy_above_hull_meV_per_atom": 0, "magnetic_order": "none"}, "notes_on_the_results": {"notes": ["Those differ slightly, which adds to the error of any difference between the runs, and can by itself fail a check.", "The field's k-mesh was a little too coarse. So HSE06's response is corrected by two thirds of the change that r²SCAN shows from that mesh to a converged one, since HSE06's electronic permittivity changed by about that share in our tests. Uncorrected, the mean electronic permittivity is 3.67.", "The remaining notes are on the crystal's structure and ground state.", "Another structure of this formula, a measured one (COD 4510745) in space group Pnma too but with its atoms arranged differently, lies 14 meV per atom above the crystal."]}, "run_times": {"this_property": ["HSE06 single point (20 atoms, 6 k-points): 17 s on 16 vCPUs (AMD EPYC).", "HSE06 DFPT permittivity and Born charges with their ground state (20 atoms, 6 k-points): 15 min on 32 vCPUs (AMD EPYC).", "r²SCAN DFPT permittivity and Born charges with their ground state (20 atoms, 6 k-points): 74 s on 16 vCPUs (AMD EPYC).", "r²SCAN DFPT permittivity and Born charges with their ground state (20 atoms, 16 k-points, further k-points of its own for the field's response): 25 s on 16 vCPUs (AMD EPYC).", "Together these used 8.3 vCPU-hours."]}}